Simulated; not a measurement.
{"series": "Core levels after adsorption of H2S on the bare (100) faces of group IV", "what_changes": "the crystal", "about": "These values are gathered from the members' own records, and the series may have further members that aren't given here. A pair of members is compared in the methods that have both. The methods disagree on it if two put it in opposite orders, each by more than any stated margin, and it's otherwise too close to tell if one is within that margin. Signs are counted likewise. A percentage is null where the mean size is within the margin. Agreement between methods doesn't show that they're right.", "quantities": [{"quantity": "S 2p3/2 binding energy from the clean face's vacuum level, in eV", "methods_and_checks": ["Plane-wave PAW DFT in VASP 6.6.1, as the difference of total energies with and without a core hole, corrected on a surface for the hole's periodic images. Each functional takes the same structure, which r²SCAN+rVV10 in our DFT code relaxed, mostly from a learned potential's proposal. Each element's binding energies are tied to one measured line, so the functionals' agreement on their size shows little, and it's their changes between members that test them. The runs have a frozen core, and on our test molecules r²SCAN's 2p shifts of Al, Si, P and S were on average 6 to 7% larger than all-electron PySCF's, by up to 0.6 eV, and some metals' were off by as large a share or more. A small shift whose initial- and final-state parts nearly cancel can be off by a larger one. A member with unlike atoms of an element gives the sort that its note names. Unless the quantity names an element, that atom can be of another element from one member to the next, as the one that binds comes first. Outside metals each face has its own zero, its vacuum level, so a change of binding energy between faces includes that of their potentials, and spectra wouldn't show it as it stands. Members can differ in their site and coverage, and their own records have the known errors."], "members": [{"member": "bare Si(100), with buckled dimers (p(2×2))", "note": "2p3/2 of S in H2S, bonded to 2 H, and to Si of the surface; its sort is unchecked against measurements", "r²SCAN": 169.56, "HSE06": 169.64, "PBEsol": 169.36}, {"member": "bare Si₀.₅Ge₀.₅(100), with buckled dimers (p(2×2))", "note": "2p3/2 of S in H2S, bonded to 2 H, and to Si of the surface; its sort is unchecked against measurements", "r²SCAN": 169.34, "HSE06": 169.39, "PBEsol": 169.14}, {"member": "bare Ge(100), with buckled dimers (p(2×2))", "note": "2p3/2 of S in H2S, bonded to 2 H, and to Ge of the surface; its own record has a doubt; its sort is unchecked against measurements. Its energy was slow to settle, probably as electrons drifted into a level that the hole pulls down, so every functional's value may include some or all of that transfer.", "HSE06": 169.28, "PBEsol": 169.05}]}, {"quantity": "shift from free H2S's S bonded to 2 H, in eV", "methods_and_checks": ["Plane-wave PAW DFT in VASP 6.6.1, as the difference of total energies with and without a core hole, corrected on a surface for the hole's periodic images. Each functional takes the same structure, which r²SCAN+rVV10 in our DFT code relaxed, mostly from a learned potential's proposal. Each element's binding energies are tied to one measured line, so the functionals' agreement on their size shows little, and it's their changes between members that test them. The runs have a frozen core, and on our test molecules r²SCAN's 2p shifts of Al, Si, P and S were on average 6 to 7% larger than all-electron PySCF's, by up to 0.6 eV, and some metals' were off by as large a share or more. A small shift whose initial- and final-state parts nearly cancel can be off by a larger one. A member with unlike atoms of an element gives the sort that its note names. Unless the quantity names an element, that atom can be of another element from one member to the next, as the one that binds comes first. Outside metals each face has its own zero, its vacuum level, so a change of binding energy between faces includes that of their potentials, and spectra wouldn't show it as it stands. Members can differ in their site and coverage, and their own records have the known errors."], "members": [{"member": "bare Si(100), with buckled dimers (p(2×2))", "note": "2p3/2 of S in H2S, bonded to 2 H, and to Si of the surface; counted from free H2S's S bonded to 2 H; its sort is unchecked against measurements", "r²SCAN": -0.65, "HSE06": -0.56, "PBEsol": -0.84}, {"member": "bare Si₀.₅Ge₀.₅(100), with buckled dimers (p(2×2))", "note": "2p3/2 of S in H2S, bonded to 2 H, and to Si of the surface; counted from free H2S's S bonded to 2 H; its sort is unchecked against measurements", "r²SCAN": -0.86, "HSE06": -0.81, "PBEsol": -1.06}, {"member": "bare Ge(100), with buckled dimers (p(2×2))", "note": "2p3/2 of S in H2S, bonded to 2 H, and to Ge of the surface; counted from free H2S's S bonded to 2 H; its own record has a doubt; its sort is unchecked against measurements. Its energy was slow to settle, probably as electrons drifted into a level that the hole pulls down, so every functional's value may include some or all of that transfer.", "HSE06": -0.92, "PBEsol": -1.15}]}, {"quantity": "shift from the substrate's own line, of a surface atom that the species has changed, in eV", "methods_and_checks": ["Plane-wave PAW DFT in VASP 6.6.1, as the difference of total energies with and without a core hole, corrected on a surface for the hole's periodic images. Each functional takes the same structure, which r²SCAN+rVV10 in our DFT code relaxed, mostly from a learned potential's proposal. Each element's binding energies are tied to one measured line, so the functionals' agreement on their size shows little, and it's their changes between members that test them. The runs have a frozen core, and on our test molecules r²SCAN's 2p shifts of Al, Si, P and S were on average 6 to 7% larger than all-electron PySCF's, by up to 0.6 eV, and some metals' were off by as large a share or more. A small shift whose initial- and final-state parts nearly cancel can be off by a larger one. A member with unlike atoms of an element gives the sort that its note names. Unless the quantity names an element, that atom can be of another element from one member to the next, as the one that binds comes first. Outside metals each face has its own zero, its vacuum level, so a change of binding energy between faces includes that of their potentials, and spectra wouldn't show it as it stands. Members can differ in their site and coverage, and their own records have the known errors."], "members": [{"member": "bare Si(100), with buckled dimers (p(2×2))", "note": "2p3/2 of surface Si bonded to 3 Si, and to S of the species; its sort is unchecked against measurements", "r²SCAN": 0.69, "HSE06": 0.74, "PBEsol": 0.65}, {"member": "bare Si₀.₅Ge₀.₅(100), with buckled dimers (p(2×2))", "note": "2p3/2 of surface Si bonded to Si and 2 Ge, and to S of the species; its sort is unchecked against measurements", "r²SCAN": 0.55, "HSE06": 0.61, "PBEsol": 0.51}, {"member": "bare Ge(100), with buckled dimers (p(2×2))", "note": "3d5/2 of surface Ge bonded to 3 Ge, and to S of the species; its sort is unchecked against measurements", "r²SCAN": 0.36, "HSE06": 0.42, "PBEsol": 0.32}], "agreement": {"margin": 0.1, "all methods": {"on_each_member's_sign": {"agree": 3, "disagree": 0}, "on_each_pair's_order": {"agree": 3, "disagree": 0}}, "HSE06 against r²SCAN": {"on_each_member's_sign": {"agree": 3, "disagree": 0}, "on_each_pair's_order": {"agree": 3, "disagree": 0}, "mean_difference": 0.0567, "mean_absolute_difference_as_percent_of_the_mean_size": 10.6, "mean_absolute_difference_in_changes_between_members_as_percent_of_their_mean_size": 3.0}, "PBEsol against r²SCAN": {"on_each_member's_sign": {"agree": 3, "disagree": 0}, "on_each_pair's_order": {"agree": 3, "disagree": 0}, "mean_difference": -0.04, "mean_absolute_difference_as_percent_of_the_mean_size": 7.5, "mean_absolute_difference_in_changes_between_members_as_percent_of_their_mean_size": 0.0}}}]}